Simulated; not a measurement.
{"formula": "HfFe4B2", "space_group": "P4_2/mnm", "property": "optical response and colour of a metal", "method": {"name": "r²SCAN", "program": "dft", "known_error": "In our tests on 21 metals, its reflectance near 633 nm missed the measured one by 4 percentage points in the median, but by 19 to 28 in copper, TiN and AuAl₂, and in an earlier test by 38 in VN."}, "notes": ["The spectrum is that of independent particles, without local fields or spin–orbit coupling. The free electrons' damping isn't calculated, but taken as 0.1 eV. The transitions between bands are smeared by 0.1 eV, and their lifetimes, which would smooth peaks and dips, are left out.", "A reflectance is a flat surface's at normal incidence, and the colour is that of its mirror reflection in daylight. They and ε are means over polarisations. The film is free-standing and has that mean ε, and the sunlight is AM1.5G. The sphere is far smaller than the wavelength, and a value for a range is a mean over photon energy.", "These are the figures of the magnetic order that is given, and can change much with that order. The plasma energy and colour can be far off if the moments are false.", "The lowest plasmon is taken as the first energy at which ε₁ rises through zero with an ε₂ under 2, or under 5 if that zero is sharp. The strongest peak of energy loss can lie far higher. Over 8 eV ε₁ often grazes zero, so the plasmon can be many eV wide, and another zero could have counted. Its energy hasn't been tested against measurement.", "The remaining notes are on the crystal's structure and ground state.", "r²SCAN puts the magnetic metals Cr, Fe and Co too low in energy beside many of their compounds, so one that has been made can seem unstable, most of all where that element is among its competing phases.", "r²SCAN can give a metal moments that are too large, or that the real one lacks, and can choose the wrong order."], "values": {"unscreened_plasma_energy_of_free_electrons_eV": 3.82, "least_unscreened_plasma_energy_over_polarisations_eV": 3.71, "polarisation_of_plasmon_and_onset": "none, as they are those of the mean ε", "lowest_plasmon_eV": 20.36, "interband_onset_eV": null, "reflectance_percent": {"450 nm": 51, "550 nm": 55, "633 nm": 58, "650 nm": 59}, "permittivity_at_633_nm": {"ε1": -3.3, "ε2": 21}, "interband_ε2": {"0.5 eV": 85, "0.75 eV": 48, "1 eV": 37, "1.25 eV": 31, "1.5 eV": 31, "2 eV": 21, "3 eV": 14, "5 eV": 8.1}, "plasmonic_quality_−ε1/ε2_at_633_nm": 0.15, "colour_CIELAB": {"L*": 79, "a*": 0, "b*": 5, "C*": 5}, "sunlight_absorbed_by_an_opaque_piece_percent": 40, "daylight_through_a_10_nm_film_percent": 23, "width_of_hyperbolic_range_eV": 0.0, "absorption_of_a_small_sphere_in_water_um2_per_um3": {"400 to 700 nm": 15, "700 to 1350 nm": 4.6}, "mean_interband_ε2_from_800_to_2500_nm": 42}, "structure": {"cell": {"a": 7.002, "c": 3.095}, "sites": [["Hf", "2a", 0, 0, 0], ["Fe", "8i", 0.1717, 0.5833, 0], ["B", "4f", 0.289, 0.289, 0]], "relaxed_in": "r²SCAN", "starting_structure": "a calculated one from the Alexandria database"}, "ground_state": {"method": "r²SCAN", "program": "dft", "energy_above_hull_meV_per_atom": 152, "magnetic_order": "ferromagnetic"}, "notes_on_the_results": {"notes": ["The free electrons' plasma energy is 3.82 eV (3.7 across c and 4.0 along c). The mean ε₁ first rises through zero at 1.43 eV, but with an ε₂ of 31 that is too damped to count as a plasmon. The lowest zero that is sharp, or has little loss, is the plasmon at 20.36 eV.", "The mean ε₂ of the transitions between bands is already over 1 at 0.3 eV, the lowest energy that is looked at, so no onset is given. A clear window, in which it stays under 1 just above the plasmon, is looked for only where the plasmon lies under 5 eV.", "At 633 nm, depending on the polarisation, it reflects 57% across c and 59% along c, a contrast of 2 points.", "The absorption of a small sphere of it in water has no strong, clear peak between 0.5 and 5 eV, but rises to 62 μm² per μm³ by 5 eV. The sphere's plasmon needs ε₁ near −3.5 and a small ε₂.", "From 5.37 eV to 5.84 eV, ε₁ is negative for one polarisation and positive for another, and that is the widest of several such stretches. But to count as hyperbolic it has to be larger in size than ε₂ in both, and no such range is 0.05 eV wide. Within that stretch it comes nearest at 5.60 eV, where ε is 0.56 + 7.2i across c and −1.6 + 8.7i along c."]}, "run_times": {"this_property": ["r²SCAN single point with independent-particle optics (14 atoms, 576 k-points, 288-point k-mesh for the optics, 208 bands, k·p interpolation between the k-points, spin-polarised): 96 s on 16 vCPUs (AMD EPYC)."]}}